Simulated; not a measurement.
{"formula": "ScInAl", "space_group": "P-6m2", "property": "relaxed structure and formation energy", "method": {"name": "r²SCAN", "program": "dft", "known_error": "On alloys and other crystals with few anions or none in our tests, it missed measured formation enthalpies by 0.05 eV per atom and volumes by 1.5% on average. Its competing phases and elements may have used any of our builds. Put on one zero, their energies agreed within 0.13 meV per atom in nine of ten, but about one magnetic run in fifty ended in another state."}, "notes": ["A learned potential took the relaxation's first steps, and DFT finished it. No distortion of lower symmetry was looked for, except any that an order of spins or orbitals brings, so the crystal may be unstable against one.", "The hull is built from a list of measured and predicted phases of these elements, in the same method. Most of those were relaxed by a learned potential and then loosely by DFT, which in a few left the potential's cell as it was.", "In our tests the cohesive energies of 22 transition metals missed by 0.4 eV per atom on average, and a compound carries its elements' errors in proportion.", "The states at the Fermi level are averaged over about 0.1 eV.", "The formation energy is relative to hcp Sc (ferromagnetic in r²SCAN, unlike the real metal; the moments lower that metal by about 40 meV per Sc atom), tetragonal In and fcc Al.", "Our list of phases has no other structure of this formula, so none was compared."], "values": {"formation_energy_eV_per_atom": -0.413, "energy_above_hull_meV_per_atom": 86, "cohesive_energy_eV_per_atom": 3.75, "band_gap_eV": 0.0, "states_at_fermi_level_per_eV_per_atom": 0.39, "unenhanced_sommerfeld_coefficient_mJ_per_K2_per_mol_of_atoms": 0.92, "density_g_per_cm3": 5.08, "volume_Å3_per_atom": 20.34, "magnetic_order": "none", "dimensions_of_bonding": 3, "is_polar": false, "nearest_neighbours_Å": {"In–Al": 2.68, "Sc–Al": 3.14}, "neighbours": {"Sc": "6 Al at 3.14 Å, 6 In at 3.14 Å and 2 Sc at 3.27 Å", "In": "3 Al at 2.68 Å, 6 Sc at 3.14 Å and 2 In at 3.27 Å", "Al": "3 In at 2.68 Å, 6 Sc at 3.14 Å and 2 Al at 3.27 Å"}, "lowest_mixture_of_other_formulas": [{"formula": "ScAl2", "space_group": "Fd-3m", "share_of_atoms": 0.5, "formation_energy_eV_per_atom": -0.53, "structure_is_from": "the Materials Project"}, {"formula": "ScIn2", "space_group": "Cmmm", "share_of_atoms": 0.5, "formation_energy_eV_per_atom": -0.467, "structure_is_from": "the Materials Project"}], "energy_above_that_mixture_meV_per_atom": 86}, "structure": {"cell": {"a": 4.645, "c": 3.266}, "sites": [["Sc", "1a", 0, 0, 0], ["In", "1d", "1/3", "2/3", 0.5], ["Al", "1f", "2/3", "1/3", 0.5]], "relaxed_in": "r²SCAN", "before_relaxation": {"source": "a calculated one from the Alexandria database", "space_group": "P-6m2", "cell": {"a": 4.672, "c": 3.275}, "sites": [["Sc", "1a", 0, 0, 0], ["In", "1d", "1/3", "2/3", 0.5], ["Al", "1f", "2/3", "1/3", 0.5]]}}, "notes_on_the_results": {"notes": ["No lower state came from starting with parallel or opposed spins."]}, "run_times": {"relaxation_and_ground_state": ["The learned potential PET-MAD, first guess at the structure, which DFT may not use (3 atoms): 10 s on 4 vCPUs (AMD EPYC).", "r²SCAN single point, 9 runs: from 5 s (3 atoms, 768 k-points, light settings) to 18 s (6 atoms, 352 k-points, spin-polarised, light settings) on 4 vCPUs (Intel Xeon), summing to 94 s.", "r²SCAN relaxation, 2 runs (3 atoms): 10 s (768 k-points, 5 steps) and 26 s (3,920 k-points, 4 steps) on 4 vCPUs (Intel Xeon).", "r²SCAN single point with band energies (3 atoms, 972 k-points, bands at 272 k-points): 13 s on 4 vCPUs (Intel Xeon).", "Together these used 10 vCPU-minutes."]}}